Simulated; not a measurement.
{"formula": "YRhO3", "space_group": "Pnma", "property": "surface energy and band edges", "of": {"face": "(0 0 1)", "termination": "2 O, with O at 0.24 Å beneath it as cut"}, "method": {"name": "r²SCAN on a slab, with HSE06 for the band edges that are marked so", "program": "dft", "known_error": "In our tests on ten faces, ionisation energies were on average 0.4 eV off in HSE06 and 0.8 in r²SCAN, and up to 1.1 and 1.7 too low (MgO), and seven faces' affinities 0.3 and 0.4 eV off on average, and up to 0.9 and 1.2; the surface energy is untested."}, "notes": ["The band edges are the crystal's own, and leave out the face's states in the gap.", "The cut breaks 13.8 Y–O (2.22 to 2.47 Å) and 9.2 Rh–O (2.06 Å) bonds per nm², for the two new faces together.", "The slab is bare and stoichiometric. A learned potential (PET-OMat) chose its cut and starting positions, from which r²SCAN relaxed it, with its middle held. A reconstruction may have been missed.", "The remaining notes are on the crystal's structure and ground state.", "In our tests on compounds of Rh, Ir, Pd, Pt or Au with oxygen or a halogen, the gap in r²SCAN was typically 30 to 50% narrower than HSE06's, which may itself be too wide."], "values": {"surface_energy_J_per_m2": 1.86, "ionisation_energy_eV": 4.85, "electron_affinity_eV": 3.65, "ionisation_energy_hse06_eV": 5.76, "electron_affinity_hse06_eV": 3.13, "gap_at_face_eV": 0.59, "filled_surface_states_above_valence_top_eV": 0.2, "empty_surface_states_below_conduction_bottom_eV": 0.41, "tensile_surface_stress_averaged_over_directions_N_per_m": 1.2, "outer_atoms_move_out_from_slab_middle_A": {"O": -0.14}}, "structure": {"cell": {"a": 5.751, "b": 7.586, "c": 5.227}, "sites": [["Y", "4c", 0.0836, 0.25, 0.4705], ["Rh", "4a", 0, 0, 0], ["O", "4c", 0.4489, 0.25, 0.6317], ["O", "8d", 0.1907, 0.5615, 0.6775]], "relaxed_in": "r²SCAN", "starting_structure": "a calculated one from the Materials Project", "slab": {"atoms": 60, "thickness_A": 15.7, "surface_cell": {"a": 5.75, "b": 7.59, "gamma": 90.0}}}, "ground_state": {"method": "r²SCAN", "program": "dft", "energy_above_hull_meV_per_atom": 0, "magnetic_order": "none"}, "run_times": {"this_property": ["The learned potential PET-OMat, first guess at the structure, which DFT may not use (20 atoms): 17 s on 4 vCPUs (AMD EPYC).", "The learned potential PET-OMat, screening and relaxations of candidate slabs, 4 runs (at most 128 atoms): from 1.7 min (1 face) to 13 min (14 faces) on 16 vCPUs (AMD EPYC), summing to 20 min.", "r²SCAN relaxation in a fixed cell, 6 runs (cell with vacuum): from 15 s (40 atoms, 9 k-points, 6 steps) to 42 s (40 atoms, 12 k-points, 6 steps) on 16 vCPUs, summing to 2.7 min.", "r²SCAN single point, 8 runs (cell with vacuum): from 18 s (40 atoms, 20 k-points) to 2.0 min (60 atoms, 110 k-points) on 16 vCPUs (AMD EPYC), summing to 4.8 min.", "r²SCAN single point, 5 runs: from 20 s (20 atoms, 150 k-points) to 71 s (40 atoms, 12 k-points, cell with vacuum) on 4 vCPUs, summing to 3.2 min.", "r²SCAN single point, 2 runs (20 atoms): 19 s (144 k-points) and 30 s (140 k-points) on 4 vCPUs (Intel Xeon).", "r²SCAN single point (20 atoms, 990 k-points): 25 s on 16 vCPUs (AMD EPYC).", "r²SCAN single point with band energies, 3 runs (60 atoms, cell with vacuum): from 43 s (24 k-points, bands at 22 k-points) to 52 s (20 k-points, bands at 22 k-points) on 16 vCPUs (AMD EPYC), summing to 2.4 min.", "r²SCAN single point with band energies, 2 runs (20 atoms, bands at 1 k-point): 13 s (36 k-points) and 20 s (90 k-points) on 4 vCPUs (Intel Xeon).", "HSE06 single point with band energies (20 atoms, 90 k-points, bands at 3 k-points): 33 s on 16 vCPUs (AMD EPYC).", "HSE06 single point, 3 runs (40 atoms, cell with vacuum): from 55 s (9 k-points) to 4.1 min (12 k-points) on 16 vCPUs, summing to 6.7 min.", "Together these used 10 vCPU-hours.", "These runs were for 4 cuts of its faces together."]}}